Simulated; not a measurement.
{"formula": "HfInBi2", "space_group": "R-3m", "property": "relaxed structure and formation energy", "method": {"name": "r²SCAN+rVV10", "program": "our DFT code"}, "notes": ["A learned potential took the relaxation's first steps, and DFT finished it. No distortion of lower symmetry was looked for, except any that an order of spins or orbitals brings, so the crystal may be unstable against one.", "The values with spin–orbit coupling rest on a further run, with no atom moved. All the others leave it out. In our tests on six compounds, our DFT code and VASP differed by 0.01 eV per atom on average in the coupling's effect on the formation energy.", "The hull is built from a list of measured and predicted phases of these elements, in the same method. Most of those were relaxed by a learned potential and then loosely by DFT, which in a few left the potential's cell as it was.", "In our tests the cohesive energies of 22 transition metals missed by 0.4 eV per atom on average, and a compound carries its elements' errors in proportion.", "Without spin–orbit coupling, which lowers free atoms of Tl, Pb, Bi and Po, the cohesive energy is too high.", "The states at the Fermi level are averaged over about 0.1 eV.", "The formation energy is relative to hcp Hf, fcc In and rhombohedral Bi.", "Our list of phases has no other structure of this formula, so none was compared."], "structure": {"cell": {"a": 3.359, "c": 34.67}, "sites": [["Hf", "3a", 0, 0, 0], ["In", "3b", 0, 0, 0.5], ["Bi", "6c", 0, 0, 0.4033]], "relaxed_in": "r²SCAN+rVV10", "before_relaxation": {"source": "a calculated one from the Alexandria database", "space_group": "R-3m", "cell": {"a": 3.394, "c": 35.374}, "sites": [["Hf", "3a", 0, 0, 0], ["In", "3b", 0, 0, 0.5], ["Bi", "6c", 0, 0, 0.4028]]}}, "values": {"formation_energy_eV_per_atom": -0.042, "energy_above_hull_meV_per_atom": 145, "cohesive_energy_eV_per_atom": 3.65, "band_gap_eV": 0.0, "states_at_fermi_level_per_eV_per_atom": 0.35, "unenhanced_sommerfeld_coefficient_mJ_per_K2_per_mol_of_atoms": 0.82, "density_g_per_cm3": 10.46, "volume_Å3_per_atom": 28.22, "magnetic_order": "none", "formation_energy_with_spin_orbit_eV_per_atom": -0.029, "band_gap_with_spin_orbit_eV": 0.0, "states_at_fermi_level_with_spin_orbit_per_eV_per_atom": 0.35, "dimensions_of_bonding": 3, "is_polar": false, "nearest_neighbours_Å": {"Hf–Bi": 3.1, "In–Bi": 3.35}, "neighbours": {"Hf": "6 Bi at 3.10 Å and 6 Hf at 3.36 Å [cuboctahedron]", "In": "2 Bi at 3.35 Å and 6 In at 3.36 Å", "Bi": "3 Hf at 3.10 Å, 1 In at 3.35 Å and 6 Bi at 3.36 Å"}, "lowest_mixture_of_other_formulas": [{"formula": "HfBi2", "space_group": "I4/mcm", "share_of_atoms": 0.45, "formation_energy_eV_per_atom": -0.211, "structure_is_from": "Alexandria"}, {"formula": "Hf2In5", "space_group": "P4/mbm", "share_of_atoms": 0.35, "formation_energy_eV_per_atom": -0.263, "structure_is_from": "the Materials Project"}, {"formula": "Bi", "share_of_atoms": 0.2}], "energy_above_that_mixture_meV_per_atom": 145}, "notes_on_the_results": {"notes": ["No lower state came from starting with parallel or opposed spins."], "on_the_method": {"known_error": "On compounds with a large volume per atom in our tests, it missed measured formation enthalpies by 0.06 eV per atom and volumes by 1.7% on average. Its competing phases and elements may have used any of our builds. Put on one zero, their energies agreed within 0.13 meV per atom in nine of ten, but about one magnetic run in fifty ended in another state."}}, "run_times": {"relaxation_and_ground_state": ["The learned potential PET-MAD, first guess at the structure, which DFT may not use (4 atoms): 14 s on 4 vCPUs (AMD EPYC).", "Our DFT code, r²SCAN+rVV10 single point, 8 runs: from 6 s (4 atoms, 289 k-points, light settings) to 11 s (8 atoms, 169 k-points, spin-polarised, light settings) on 4 vCPUs (Intel Xeon), summing to 62 s.", "Our DFT code, r²SCAN+rVV10 single point, 2 runs (8 atoms, spin-polarised, light settings): 10 s (200 k-points) and 15 s (196 k-points) on 16 vCPUs (Intel Xeon).", "Our DFT code, r²SCAN+rVV10 relaxation, 2 runs (4 atoms, 432 k-points): 9 s (2 steps) and 12 s (5 steps) on 4 vCPUs (Intel Xeon).", "Our DFT code, r²SCAN+rVV10 relaxation (4 atoms, 2,000 k-points, 5 steps): 41 s on 16 vCPUs (Intel Xeon).", "Our DFT code, r²SCAN+rVV10 single point with band energies (4 atoms, 432 k-points, bands at 208 k-points): 15 s on 4 vCPUs (Intel Xeon).", "Our DFT code, r²SCAN+rVV10 single point with density of states (4 atoms, 1,568 k-points): 12 s on 16 vCPUs (Intel Xeon).", "Our DFT code, r²SCAN+rVV10+SOC single point with density of states (4 atoms, 1,568 k-points): 16 s on 16 vCPUs (Intel Xeon).", "Together these used 33 vCPU-minutes."]}}